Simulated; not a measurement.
{"formula": "Nb12ZnSn3", "space_group": "Pmmm", "property": "relaxed structure and formation energy", "method": {"name": "r²SCAN", "program": "dft", "known_error": "On alloys and other crystals with few anions or none in our tests, it missed measured formation enthalpies by 0.05 eV per atom and volumes by 1.5% on average. Its competing phases and elements may have used any of our builds. Put on one zero, their energies agreed within 0.13 meV per atom in nine of ten, but about one magnetic run in fifty ended in another state."}, "notes": ["A learned potential took the relaxation's first steps, and DFT finished it. No distortion of lower symmetry was looked for, except any that an order of spins or orbitals brings, so the crystal may be unstable against one.", "The values with spin–orbit coupling rest on a further run, with no atom moved. All the others leave it out.", "The hull is built from a list of measured and predicted phases of these elements, in the same method. Most of those were relaxed by a learned potential and then loosely by DFT, which in a few left the potential's cell as it was.", "In our tests the cohesive energies of 22 transition metals missed by 0.4 eV per atom on average, and a compound carries its elements' errors in proportion.", "The states at the Fermi level are averaged over about 0.1 eV.", "A label such as Nb1 counts that element's sites, in the structure's order.", "The formation energy is relative to bcc Nb, hcp Zn and grey Sn.", "Our list of phases has no other structure of this formula, so none was compared.", "r²SCAN puts grey tin, the reference for Sn, about 0.1 eV per atom too far below white tin, the metal (against the real difference in Mehl et al., arXiv:2010.07168). So a metal's formation energy can be about 0.1 eV too high for each Sn atom, as our fit to measured intermetallics also finds, with a wide scatter. That changes its energy above the hull only where elemental Sn is a competing phase."], "values": {"formation_energy_eV_per_atom": -0.159, "energy_above_hull_meV_per_atom": 35, "cohesive_energy_eV_per_atom": 5.69, "band_gap_eV": 0.0, "states_at_fermi_level_per_eV_per_atom": 1.44, "unenhanced_sommerfeld_coefficient_mJ_per_K2_per_mol_of_atoms": 3.4, "density_g_per_cm3": 8.73, "volume_Å3_per_atom": 18.27, "magnetic_order": "none", "formation_energy_with_spin_orbit_eV_per_atom": -0.159, "band_gap_with_spin_orbit_eV": 0.0, "states_at_fermi_level_with_spin_orbit_per_eV_per_atom": 1.44, "dimensions_of_bonding": 3, "is_polar": false, "nearest_neighbours_Å": {"Nb–Nb": 2.52, "Nb–Zn": 2.88, "Nb–Sn": 2.93}, "neighbours": {"Nb1 and Nb3": "10 Nb (2 at 2.52 to 2.73 and 8 at 3.15 to 3.22 Å), 2 Zn at 2.92 Å and 2 Sn at 2.97 Å", "Nb2 and Nb4": "10 Nb (2 at 2.57 to 2.70 and 8 at 3.22 to 3.30 Å) and 4 Sn at 2.93 to 2.96 Å", "Nb5": "10 Nb (2 at 2.61 to 2.65 and 8 at 3.15 to 3.30 Å), 1 Zn at 2.88 Å and 3 Sn (2 at 2.95 and 1 at 3.01 Å)", "Zn": "12 Nb (4 at 2.88 and 8 at 2.92 Å) [icosahedron]", "Sn1 and Sn2": "12 Nb at 2.93 to 3.01 Å [icosahedron]"}, "lowest_mixture_of_other_formulas": [{"formula": "Nb3Sn", "space_group": "Pm-3n", "share_of_atoms": 0.75, "formation_energy_eV_per_atom": -0.226, "structure_is_from": "the Materials Project"}, {"formula": "Nb", "share_of_atoms": 0.134}, {"formula": "Nb6Zn7", "space_group": "R-3m", "share_of_atoms": 0.116, "formation_energy_eV_per_atom": -0.204, "structure_is_from": "the Materials Project"}], "energy_above_that_mixture_meV_per_atom": 35}, "structure": {"cell": {"a": 5.272, "b": 5.259, "c": 10.544}, "sites": [["Nb", "2i", 0.2589, 0, 0], ["Nb", "2j", 0.2441, 0, 0.5], ["Nb", "2r", 0, 0.5, 0.1194], ["Nb", "2r", 0, 0.5, 0.3721], ["Nb", "4v", 0.5, 0.2518, 0.2432], ["Zn", "1f", 0.5, 0.5, 0], ["Sn", "1h", 0.5, 0.5, 0.5], ["Sn", "2q", 0, 0, 0.2498]], "relaxed_in": "r²SCAN", "before_relaxation": {"source": "a calculated one from the Alexandria database", "space_group": "Pmmm", "cell": {"a": 5.305, "b": 5.31, "c": 10.561}, "sites": [["Nb", "2i", 0.2585, 0, 0], ["Nb", "2j", 0.2483, 0, 0.5], ["Nb", "2r", 0, 0.5, 0.1213], ["Nb", "2r", 0, 0.5, 0.3721], ["Nb", "4v", 0.5, 0.25, 0.2438], ["Zn", "1f", 0.5, 0.5, 0], ["Sn", "1h", 0.5, 0.5, 0.5], ["Sn", "2q", 0, 0, 0.2504]]}}, "notes_on_the_results": {"notes": ["No lower state came from starting with parallel or opposed spins."]}, "run_times": {"relaxation_and_ground_state": ["The learned potential PET-MAD, first guess at the structure, which DFT may not use (16 atoms): 12 s on 4 vCPUs (Intel Xeon).", "r²SCAN single point, 2 runs (16 atoms): 21 s (144 k-points, light settings) and 31 s (36 k-points, spin-polarised) on 4 vCPUs.", "r²SCAN single point, 13 runs (16 atoms): from 10 s to 33 s (both of those: 144 k-points, spin-polarised, light settings) on 16 vCPUs, summing to 3.2 min.", "r²SCAN relaxation (16 atoms, 144 k-points, 5 steps): 15 s on 16 vCPUs (Intel Xeon).", "r²SCAN single point with band energies (16 atoms, 168 k-points, bands at 162 k-points): 22 s on 16 vCPUs (Intel Xeon).", "r²SCAN single point with density of states (16 atoms, 64 k-points, 512-point k-mesh for the density of states): 22 s on 16 vCPUs (Intel Xeon).", "r²SCAN+SOC single point with density of states (16 atoms, 64 k-points, 512-point k-mesh for the density of states): 51 s on 16 vCPUs (Intel Xeon).", "Together these used 85 vCPU-minutes."]}}